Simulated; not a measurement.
{"formula": "AgSnIrS3", "space_group": "Cmcm", "property": "dielectric response", "method": {"name": "r²SCAN perturbation theory, at 0 K", "program": "dft", "known_error": "In our tests against measurements, in r²SCAN, electronic permittivities were typically 5% off (81 crystals)."}, "notes": ["HSE06, or a U, can also open a gap in a crystal that is really a metal, and an insulator's response then doesn't apply to it.", "The remaining notes are on the crystal's structure and ground state.", "The ground state's two gaps alone don't show whether spin–orbit coupling has inverted the bands.", "r²SCAN puts Cu's and Ag's filled d levels too high, so such a compound's gap is typically 0.6 to 1.1 eV too narrow, and can close."], "structure": {"cell": {"a": 3.626, "b": 15.474, "c": 9.015}, "sites": [["Ag", "4c", 0, 0.3043, 0.25], ["Sn", "4c", 0, 0.6637, 0.25], ["Ir", "4a", 0, 0, 0], ["S", "4c", 0, 0.045, 0.25], ["S", "8f", 0, 0.4002, 0.0269]], "relaxed_in": "r²SCAN", "starting_structure": "a calculated one from the Open Quantum Materials Database"}, "values": {"static_permittivity": null, "electronic_permittivity": null, "ionic_permittivity": null, "refractive_index": null, "principal_refractive_indices": null, "birefringence": null, "reflectance_below_the_gap": null, "electronic_polarisability_Å3_per_formula_unit": null, "static_permittivity_tensor": null, "electronic_permittivity_tensor": null, "born_charges_e": null, "infrared_active_frequencies_cm-1": null, "permittivity_that_each_adds": null, "other_optical_frequencies_cm-1": null, "highest_polar_longitudinal_frequency_cm-1": null}, "ground_state": {"method": "r²SCAN", "program": "dft", "energy_above_hull_meV_per_atom": 84, "magnetic_order": "none"}, "notes_on_the_results": {"notes": ["No permittivity is given. In r²SCAN the crystal has no gap, so it screens a steady field completely.", "The crystal has no gap in r²SCAN, and a separate run found one of 0.41 eV in HSE06. In our tests on eight semiconductors of Ru or Ir, HSE06's gaps were 0.3 eV wider than measured on average, and r²SCAN's were the nearer in six. Band gap in HSE06, with spin–orbit coupling: 0.44 eV, against 0.41 eV without it. With it the least direct gap is 0.60 eV."]}}